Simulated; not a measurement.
{"formula": "C18H15Cl3PSb", "space_group": "P-1", "property": "orbital make-up of the electronic states", "method": {"name": "r²SCAN+rVV10, with Löwdin's projections of the states", "program": "our DFT code", "known_error": "In our tests on 61 crystals, our DFT code and VASP agreed within 0.05 eV on a centre and 1 point on a share nine times in ten, but another choice of orbitals often changes a share by 10 to 60% of itself, and typically moves a centre by 0.1 eV, or by 0.3 for an early metal's d and 0.7 for a metal's p."}, "notes": ["Our DFT code projects the states on free atoms' orbitals, made orthogonal by Löwdin's method, and our own script averages over energy, so counts and shares are approximate.", "A shell's centre is the mean energy of the middle 80% of its filled states, over all its element's atoms, and its marks are the means around their 10% and 90% points. Its count includes its share of the bonds, so a formally empty shell has one too.", "Energies are from the valence-band top, and states are counted down to −12 eV, or −17 for C 2p, Sb 5s, Sb 5p, P 3p and Cl 3p. A shell may have gaps between its marks, so its centre is a mean and needn't be a level. Weight in a distant band can pull a mark far out, and the centre too.", "The shares of the highest filled and the lowest empty state are means over any states that are degenerate with them. Those within 0.3 eV can differ, since a flatter band nearby can outweigh that state.", "The rest of the states lies in shells that aren't named, such as most elements' outer s, or in no orbital, as between the atoms.", "These states are calculated without spin–orbit coupling, which would split Sb 5p.", "The remaining notes are on the crystal's structure and ground state.", "In a crystal of molecules, the gap in r²SCAN+rVV10 was typically 35 to 45% narrower than by G₀W₀ in our tests."], "values": {"filled_shells": {"C 2p": {"electrons_per_atom": 3.1, "centre_eV": null, "lower_mark_eV": null, "upper_mark_eV": -1.2}, "Sb 5s": {"electrons_per_atom": 1.9, "centre_eV": -7.48, "lower_mark_eV": -12.8, "upper_mark_eV": -0.6}, "Sb 5p": {"electrons_per_atom": 2.2, "centre_eV": null, "lower_mark_eV": null, "upper_mark_eV": -1.0}, "P 3p": {"electrons_per_atom": 2.8, "centre_eV": null, "lower_mark_eV": null, "upper_mark_eV": -1.0}, "H 1s": {"electrons_per_atom": 0.7, "centre_eV": -5.76, "lower_mark_eV": -9.9, "upper_mark_eV": -3.1}, "Cl 3p": {"electrons_per_atom": 5.5, "centre_eV": -2.29, "lower_mark_eV": -4.2, "upper_mark_eV": -1.1}}, "shares_within_0.3_eV_of_the_valence_band_top_percent": {"C 2p": 32, "Cl 3p": 31, "P 3p": 13, "Sb 5p": 10, "Sb 5s": 10, "the rest": 4}, "shares_within_0.3_eV_of_the_conduction_band_bottom_percent": {"Sb 5p": 37, "C 2p": 30, "Cl 3p": 14, "P 3p": 5, "Sb 5s": 1, "H 1s": 1, "the rest": 11}, "shares_of_the_highest_filled_state_percent": {"C 2p": 33, "Cl 3p": 30, "P 3p": 14, "Sb 5p": 10, "Sb 5s": 9, "the rest": 4}, "shares_of_the_lowest_empty_state_percent": {"Sb 5p": 35, "C 2p": 29, "Cl 3p": 15, "P 3p": 5, "Sb 5s": 1, "H 1s": 1, "the rest": 13}}, "structure": {"cell": {"a": 10.47, "b": 10.482, "c": 10.518, "alpha": 92.91, "beta": 115.64, "gamma": 114.56}, "sites": [["C", "2i", 0.0449, 0.1544, 0.1134], ["C", "2i", 0.0949, 0.2076, 0.6358], ["C", "2i", 0.1112, 0.2084, 0.0255], ["C", "2i", 0.146, 0.1684, 0.2591], ["C", "2i", 0.1616, 0.3565, 0.6497], ["C", "2i", 0.1696, 0.5526, 0.2607], ["C", "2i", 0.1897, 0.1398, 0.6597], ["C", "2i", 0.196, 0.6904, 0.2441], ["C", "2i", 0.2282, 0.5329, 0.4], ["C", "2i", 0.2776, 0.2757, 0.0828], ["C", "2i", 0.2795, 0.809, 0.3671], ["C", "2i", 0.3129, 0.2355, 0.3175], ["C", "2i", 0.314, 0.6521, 0.5238], ["C", "2i", 0.3244, 0.4382, 0.6871], ["C", "2i", 0.3381, 0.7905, 0.5071], ["C", "2i", 0.3511, 0.2205, 0.6961], ["C", "2i", 0.3794, 0.2898, 0.2294], ["C", "2i", 0.4189, 0.3699, 0.7101], ["Sb", "2i", 0.4093, 0.7818, 0.9279], ["P", "2i", 0.4068, 0.6316, 0.7052], ["H", "2i", 0.0311, 0.8549, 0.3934], ["H", "2i", 0.0333, 0.1978, 0.9118], ["H", "2i", 0.0852, 0.8983, 0.9321], ["H", "2i", 0.0952, 0.128, 0.3286], ["H", "2i", 0.0873, 0.4088, 0.6318], ["H", "2i", 0.1036, 0.4599, 0.1651], ["H", "2i", 0.1385, 0.0238, 0.6504], ["H", "2i", 0.1528, 0.7056, 0.1352], ["H", "2i", 0.2079, 0.4253, 0.4119], ["H", "2i", 0.3003, 0.9166, 0.3536], ["H", "2i", 0.3276, 0.3191, 0.0134], ["H", "2i", 0.3909, 0.2459, 0.4311], ["H", "2i", 0.4039, 0.883, 0.603], ["H", "2i", 0.4246, 0.1676, 0.7135], ["H", "2i", 0.4552, 0.5678, 0.2608], ["Cl", "2i", 0.1829, 0.7915, 0.7407], ["Cl", "2i", 0.2323, 0.5548, 0.9523], ["Cl", "2i", 0.3953, 0.9666, 0.1217]], "relaxed_in": "r²SCAN+rVV10", "starting_structure": "a measured one from the Crystallography Open Database"}, "ground_state": {"method": "r²SCAN+rVV10", "program": "our DFT code", "energy_above_hull_meV_per_atom": 150, "magnetic_order": "none"}, "notes_on_the_results": {"notes": ["Part of C 2p lies far down, among the s bands, which pull its lower mark down to −11.1 eV, and can pull its centre too, which comes out at −5.03 eV, so neither is given as a value.", "Part of Sb 5p lies far down, among the s bands, which pull its lower mark down to −13.3 eV, and can pull its centre too, which comes out at −4.42 eV, so neither is given as a value.", "Part of P 3p lies far down, among the s bands, which pull its lower mark down to −10.9 eV, and can pull its centre too, which comes out at −4.77 eV, so neither is given as a value."]}, "run_times": {"this_property": ["Our DFT code, r²SCAN+rVV10 single point with density of states (76 atoms, 3×3×3 k-mesh, 252-point k-mesh for the density of states): 8.1 min on 16 vCPUs (Intel Xeon)."]}}